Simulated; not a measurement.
{"formula": "Li2TiO3", "space_group": "C2/c", "property": "phonon spectrum", "method": {"name": "harmonic phonons by finite displacements in r²SCAN", "program": "The DFT code for the forces and phonopy 4.13 for the dynamical matrices, with our own scripts for the force constants, their interpolation and the sums", "known_error": "In our tests of r²SCAN on insulators without moments, the highest optical frequency at Γ, without any longitudinal shift, was typically 1.3% from the measured one (91 crystals) and the entropy at 298 K 1.2% (62), with nine in ten within about 6 and 4%, but one soft polar mode was 30% too low. Those tests had phonopy's usual interpolation, and not this one, which hasn't been tested against measurement. It's least sure for the softest sound waves, which it can make too stiff or too soft, and so for the displacements, above all in layers, chains or molecules."}, "notes": ["The force constants are from frozen waves at 6 distinct wavevectors, on a superlattice that is at least 10 Å across.", "The LO–TO splitting is from Born charges and ε∞ found by perturbation theory with r²SCAN.", "The optical frequencies at Γ are without the shift of the longitudinal modes.", "The sums over the modes are given whether or not the crystal survives to each temperature, and leave out anharmonicity and thermal expansion.", "An instability between the calculated wavevectors could be missed, as could a weak one to a uniform strain.", "The Debye temperature is that of a Debye spectrum with the same mean frequency, and can lie far from the usual one, which rests on the sound waves.", "Wavevectors q are in the reciprocal axes of the conventional cell. After ≡ comes the shortest equivalent one.", "The remaining notes are on the crystal's structure and ground state.", "In a wide-gap oxide of Ti, V, Nb, Ta, Mo or W, the gap in r²SCAN is typically 0 to 15% below the measured edge of absorption, by our tests."], "structure": {"cell": {"a": 5.047, "b": 8.761, "c": 9.694, "beta": 100.23}, "sites": [["Li", "4c", 0.25, 0.25, 0], ["Li", "4e", 0, 0.5842, 0.25], ["Li", "8f", 0.2396, 0.4203, 0.4995], ["Ti", "4e", 0, 0.2494, 0.25], ["Ti", "4e", 0, 0.9172, 0.25], ["O", "8f", 0.1057, 0.0842, 0.1365], ["O", "8f", 0.1389, 0.406, 0.1341], ["O", "8f", 0.1401, 0.2371, 0.6364]], "relaxed_in": "r²SCAN", "starting_structure": "a measured one from the Crystallography Open Database"}, "values": {"has_imaginary_modes": false, "highest_frequency_cm-1": 772, "optical_frequencies_at_gamma_cm-1": [68, 70, 96, 97, 178, 188, 194, 216, 225, 238, 254, 255, 258, 262, 272, 280, 285, 297, 297, 300, 307, 309, 316, 319, 326, 331, 340, 341, 352, 371, 375, 383, 387, 387, 395, 396, 402, 404, 404, 405, 427, 429, 430, 437, 442, 449, 460, 462, 485, 485, 487, 489, 489, 496, 520, 523, 525, 527, 537, 565, 567, 568, 568, 636, 650, 674, 675, 693, 734], "highest_longitudinal_frequency_at_gamma_cm-1": 772, "frequencies_at_zone_boundary_cm-1": {"q = (0, 0, 1/2)": [64, 64, 66, 66, 70, 70, 131, 131, 186, 186, 221, 221, 245, 245, 256, 256, 268, 268, 282, 282, 297, 297, 308, 308, 317, 317, 320, 320, 336, 336, 356, 356, 363, 363, 395, 395, 399, 399, 403, 403, 410, 410, 422, 422, 431, 431, 454, 454, 460, 460, 479, 479, 487, 487, 492, 492, 519, 519, 523, 523, 561, 561, 566, 566, 573, 573, 674, 674, 675, 675, 739, 739], "q = (1, 0, 0) ≡ (0, 1, 0)": [78, 97, 144, 148, 164, 178, 196, 213, 217, 223, 226, 239, 239, 252, 254, 255, 268, 271, 272, 276, 282, 290, 298, 301, 303, 306, 312, 320, 323, 328, 331, 343, 352, 360, 367, 377, 379, 382, 385, 395, 402, 405, 407, 409, 417, 424, 426, 435, 435, 446, 449, 451, 454, 465, 501, 503, 535, 545, 546, 551, 562, 568, 580, 626, 630, 637, 641, 653, 695, 697, 727, 732], "q = (1/2, 1/2, 0)": [80, 102, 138, 154, 168, 174, 196, 210, 211, 224, 228, 235, 238, 241, 254, 260, 265, 269, 274, 279, 288, 290, 298, 306, 313, 317, 318, 322, 325, 326, 336, 341, 348, 353, 356, 373, 376, 378, 386, 389, 401, 403, 409, 413, 417, 420, 435, 436, 439, 444, 451, 451, 455, 464, 499, 503, 538, 538, 541, 549, 551, 576, 610, 618, 624, 638, 640, 643, 697, 702, 724, 732], "q = (1/2, 1/2, 1/2)": [92, 97, 134, 162, 165, 171, 202, 203, 211, 220, 224, 236, 241, 244, 256, 259, 260, 261, 275, 278, 290, 294, 297, 309, 314, 317, 317, 322, 327, 330, 332, 341, 348, 352, 362, 370, 374, 380, 386, 392, 398, 407, 407, 414, 417, 424, 430, 434, 440, 443, 449, 454, 458, 462, 496, 505, 535, 538, 550, 555, 555, 570, 581, 622, 630, 637, 644, 649, 704, 706, 722, 723], "q = (1, 0, 1/2) ≡ (0, 1, 1/2)": [94, 94, 151, 151, 165, 165, 206, 206, 214, 214, 233, 233, 242, 242, 255, 255, 264, 264, 278, 278, 285, 285, 302, 302, 312, 312, 317, 317, 328, 328, 336, 336, 353, 353, 372, 372, 381, 381, 391, 391, 398, 398, 409, 409, 421, 421, 430, 430, 444, 444, 448, 448, 461, 461, 502, 502, 537, 537, 548, 548, 562, 562, 610, 610, 629, 629, 648, 648, 711, 711, 715, 715]}, "dispersion_cm-1": {"(ζ, 0, 0)": {"ζ = 0": [0, 0, 0, 68, 72, 96, 97, 178, 187, 194, 216, 227, 241, 255, 255, 258, 272, 280, 285, 295, 297, 300, 307, 309, 312, 319, 319, 331, 339, 341, 352, 371, 371, 383, 386, 387, 395, 396, 402, 404, 404, 405, 427, 429, 429, 430, 442, 444, 460, 462, 478, 485, 487, 489, 489, 496, 520, 523, 525, 527, 537, 565, 567, 568, 568, 635, 650, 674, 675, 693, 734, 772], "ζ = 1/2*": [107, 117, 136, 161, 163, 175, 208, 213, 213, 223, 232, 235, 237, 247, 254, 265, 265, 276, 282, 286, 286, 291, 297, 302, 305, 310, 311, 329, 329, 332, 333, 342, 343, 352, 366, 374, 379, 381, 386, 388, 392, 394, 405, 405, 423, 424, 435, 439, 440, 442, 442, 451, 467, 476, 494, 498, 521, 525, 549, 556, 569, 578, 588, 595, 619, 628, 657, 664, 705, 706, 711, 730], "ζ = 1": [78, 97, 144, 148, 164, 178, 196, 213, 217, 223, 226, 239, 239, 252, 254, 255, 268, 271, 272, 276, 282, 290, 298, 301, 303, 306, 312, 320, 323, 328, 331, 343, 352, 360, 367, 377, 379, 382, 385, 395, 402, 405, 407, 409, 417, 424, 426, 435, 435, 446, 449, 451, 454, 465, 501, 503, 535, 545, 546, 551, 562, 568, 580, 626, 630, 637, 641, 653, 695, 697, 727, 732]}, "(0, ζ, 0)": {"ζ = 0": [0, 0, 0, 68, 70, 96, 97, 178, 188, 194, 216, 225, 238, 255, 258, 262, 272, 280, 285, 297, 297, 298, 307, 308, 316, 316, 326, 331, 340, 341, 352, 371, 375, 381, 387, 387, 393, 396, 401, 402, 404, 405, 427, 429, 430, 437, 441, 442, 449, 462, 485, 485, 487, 489, 489, 496, 519, 523, 525, 527, 537, 565, 567, 568, 568, 636, 650, 674, 675, 693, 734, 772], "ζ = 1/2*": [57, 74, 94, 114, 133, 164, 168, 181, 208, 213, 223, 229, 237, 255, 256, 262, 268, 273, 279, 287, 293, 305, 305, 313, 313, 316, 317, 329, 334, 335, 341, 352, 361, 362, 368, 369, 381, 387, 388, 392, 407, 413, 423, 424, 426, 432, 433, 441, 444, 449, 457, 464, 465, 467, 488, 512, 517, 531, 539, 553, 554, 566, 579, 605, 606, 619, 645, 687, 689, 695, 705, 760], "ζ = 1": [78, 97, 144, 148, 164, 178, 196, 213, 217, 223, 226, 239, 239, 252, 254, 255, 268, 271, 272, 276, 282, 290, 298, 301, 303, 306, 312, 320, 323, 328, 331, 343, 352, 360, 367, 377, 379, 382, 385, 395, 402, 405, 407, 409, 417, 424, 426, 435, 435, 446, 449, 451, 454, 465, 501, 503, 535, 545, 546, 551, 562, 568, 580, 626, 630, 637, 641, 653, 695, 697, 727, 732]}, "(0, 0, ζ)": {"ζ = 0": [0, 0, 0, 68, 70, 96, 97, 179, 187, 194, 216, 225, 246, 255, 255, 258, 264, 272, 280, 285, 297, 298, 300, 307, 309, 319, 319, 327, 331, 341, 352, 356, 371, 383, 387, 387, 395, 396, 402, 403, 404, 405, 427, 429, 430, 431, 442, 447, 460, 462, 485, 485, 487, 489, 489, 493, 520, 523, 524, 527, 537, 565, 567, 567, 568, 597, 650, 674, 675, 693, 734, 742], "ζ = 1/4*": [35, 35, 69, 69, 70, 87, 88, 177, 181, 188, 217, 224, 244, 252, 254, 259, 264, 272, 281, 282, 295, 300, 303, 307, 313, 319, 319, 323, 331, 347, 350, 353, 364, 378, 390, 395, 395, 396, 401, 403, 405, 410, 424, 426, 430, 432, 446, 451, 461, 461, 482, 482, 487, 488, 491, 493, 520, 521, 523, 524, 544, 564, 566, 570, 571, 585, 659, 674, 675, 688, 736, 741], "ζ = 1/2": [64, 64, 66, 66, 70, 70, 131, 131, 186, 186, 221, 221, 245, 245, 256, 256, 268, 268, 282, 282, 297, 297, 308, 308, 317, 317, 320, 320, 336, 336, 356, 356, 363, 363, 395, 395, 399, 399, 403, 403, 410, 410, 422, 422, 431, 431, 454, 454, 460, 460, 479, 479, 487, 487, 492, 492, 519, 519, 523, 523, 561, 561, 566, 566, 573, 573, 674, 674, 675, 675, 739, 739]}}, "density_of_states": {"bin_width_cm-1": 40, "percent_of_modes": [0, 1, 3, 3, 3, 7, 9, 11, 10, 10, 10, 8, 4, 6, 4, 3, 3, 4, 2, 0]}, "mean_frequency_cm-1": 387, "mean_frequency_by_element_cm-1": {"Li": 346, "Ti": 303, "O": 442}, "debye_temperature_of_the_mean_frequency_K": 743, "widest_gap_cm-1": 0, "zero_point_energy_meV_per_atom": 72.0, "vibrational_free_energy_meV_per_atom": {"50 K": 72, "100 K": 71, "200 K": 65, "298 K": 53, "600 K": -20, "1000 K": -173}, "vibrational_entropy_J_per_K_mol_atoms": {"50 K": 0.4, "100 K": 2.4, "200 K": 9.0, "298 K": 15.5, "600 K": 30.3, "1000 K": 42.4}, "isochoric_heat_capacity_J_per_K_mol_atoms": {"50 K": 1.2, "100 K": 5.3, "200 K": 13.9, "298 K": 18.5, "600 K": 23.0, "1000 K": 24.2}, "isochoric_specific_heat_at_298_K_J_per_g_K": 1.01, "mean_on_site_force_constant_N_per_m": {"Li": 55, "Ti": 363, "O": 205}, "rms_displacement_along_one_axis_at_298_K_Å": {"Li": 0.121, "Ti": 0.078, "O": 0.071}, "rms_displacement_along_one_axis_at_0_K_Å": {"Li": 0.089, "Ti": 0.042, "O": 0.053}, "rms_displacement_by_axis_at_298_K_Å": {"Li": {"a": 0.121, "b": 0.126, "c": 0.117}, "Ti": {"a": 0.071, "b": 0.071, "c": 0.09}, "O": {"a": 0.07, "b": 0.071, "c": 0.071}}}, "measured": ["The measured heat capacity is 18.51 J/(K·mol of atoms), at 298 K (assessed by Wagman et al., NBS Technical Note 270-8, 1981).", "The measured standard entropy is 15.29 J/(K·mol of atoms), at 298 K (assessed by Wagman et al., NBS Technical Note 270-8, 1981).", "A measured heat capacity is at constant pressure, and so tends to lie above one at constant volume. It also includes any share of the spins and of the conduction electrons.", "A measured entropy includes any share of the spins and of the conduction electrons, and what expansion adds, which a value at a fixed volume leaves out.", "Measured: heat capacity 111.1 J/(mol K) (298.15 K, National Bureau of Standards selected value).", "Measured: heat capacity 109.65 J/(mol K) (298 K).", "Measured: heat capacity 26.54 cal/(mol K) (298 K).", "Measured: standard entropy 21.93 cal/(mol K) (298 K).", "Measured: standard entropy 91.74 J/(mol K), or 15.29 J/(K·mol of atoms) (298.15 K, National Bureau of Standards selected value)."], "ground_state": {"method": "r²SCAN", "program": "dft", "energy_above_hull_meV_per_atom": 0, "magnetic_order": "none"}, "notes_on_the_results": {"notes": ["For the interpolation, each force constant, apart from the dipoles' part, which is summed by Ewald's method, is shared among its pair's periodic images, with weights that fall as the seventh power of their distance, and the shares are then adjusted to meet Born and Huang's conditions of rotational invariance and zero stress. That leaves the modes at the superlattice's own wavevectors as they were calculated.", "The zone's boundary is listed only where a wave doubles the cell. The softest mode there has 51% of its kinetic energy on Ti, 39% on O and 10% on Li.", "The spectrum has no gap wider than 6 cm⁻¹.", "The dispersion's lines are in the reciprocal axes of the conventional cell, and run from Γ up to the wave that doubles the primitive cell. A point with * is interpolated, which is least sure for the lowest branches, and can make a real mode imaginary, or an imaginary one real. At ζ = 0 the longitudinal modes have their shift for that direction."]}, "run_times": {"this_property": ["r²SCAN single point, 176 runs: from 7 s (24 atoms, 64 k-points) to 32 s (48 atoms, 32 k-points) on 16 vCPUs, summing to 52 min.", "r²SCAN DFPT permittivity and Born charges with their ground state (24 atoms, 50 k-points, further k-points of its own for the field's response): 4 s on one H100 GPU.", "phonopy, phonon spectrum and thermal properties from given force constants (24 atoms): 13 s on 4 vCPUs (AMD EPYC).", "phonopy, phonon spectrum and thermal properties from given force constants (24 atoms): 2.0 min on 1 vCPU (Intel Xeon).", "phonopy, phonon density of states from given force constants (24 atoms): 48 s on 1 vCPU (Intel Xeon).", "phonopy, phonon dispersion from given force constants (24 atoms): 1 s on 1 vCPU (Intel Xeon).", "Together these used 14 vCPU-hours and 4 s of an H100."]}}